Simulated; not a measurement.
{"formula": "Nb4Sn2C", "space_group": "Pbam", "property": "Mössbauer parameters", "of": {"nucleus": "119Sn"}, "method": {"name": "r²SCAN", "program": "dft", "known_error": "In our tests its isomer shifts missed 27 measured ones by 0.12 mm/s on average, and its splittings were typically a quarter off, and too large for tin(II)."}, "notes": ["The parameters are for atoms at rest. Velocities are for the γ ray of 23.87 keV. The splitting has the sign of eQVzz, for the excited level's tabulated quadrupole moment Q of −132 mb (Stone, IAEA, INDC(NDS)-0833, 2021).", "The isomer shift is against CaSnO₃ or SnO₂, from the density at the nucleus by a straight line that is fitted to the measured shifts of 27 sites. How well it ranks similar crystals hasn't been tested.", "Spin–orbit coupling is left out, which can move the gradients at and beside Sn. In our tests it moved some heavy elements' by next to nothing, and Bi's in Bi₂Se₃ by over half."], "structure": {"cell": {"a": 7.298, "b": 10.293, "c": 3.318}, "sites": [["Nb", "4g", 0.1658, 0.0793, 0], ["Nb", "4h", 0.1277, 0.8099, 0.5], ["Sn", "4g", 0.0663, 0.366, 0], ["C", "2b", 0, 0, 0.5]], "relaxed_in": "r²SCAN", "starting_structure": "a calculated one from the Alexandria database"}, "values": {"sites": {"Sn": {"isomer_shift_mm_per_s": 1.7, "quadrupole_splitting_mm_per_s": 1.3, "Vzz_1e21_V_per_m2": -15.4, "asymmetry": 0.27, "Vzz_axis": "at 48° to its shortest bond (to Nb)"}}}, "ground_state": {"method": "r²SCAN", "program": "dft", "energy_above_hull_meV_per_atom": 47, "magnetic_order": "none"}, "notes_on_the_results": {"notes": ["By Löwdin's projections, Sn's valence shell holds 1.27 s and 2.86 p electrons, of which the p orbital along the axis of Vzz holds 1.07 electrons, and the two across it 0.89 each on average. These counts move charge from anions to cations, so they compare only between sites with like neighbours, and to about 0.03 electron. In our tests an imbalance of under 0.2 electron followed the gradient poorly. In a few test crystals an s electron was worth about +3.6 mm/s of shift, and a p electron −0.4."]}, "run_times": {"this_property": ["r²SCAN single point with electric field gradients, 2 runs (14 atoms): 10 s (384 k-points) and 21 s (770 k-points) on 16 vCPUs.", "r²SCAN single point (14 atoms, 384 k-points): 19 s on 16 vCPUs (Intel Xeon).", "Together these used 13 vCPU-minutes."]}}